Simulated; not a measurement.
{"formula": "MgHf4Se8", "space_group": "C2/m", "property": "plasma frequency and Fermi velocity", "method": {"name": "r²SCAN", "program": "The DFT code and BoltzTraP2 26.3.1", "known_error": "In our tests on 28 metals, its plasma frequencies missed the measured ones by 13% in the median and were mostly too high, most of all in the magnets Fe and FeSn, at 1.7 and 2.6 times the measured."}, "notes": ["BoltzTraP2 interpolated the bands from 480 irreducible k-points. The sums over the Fermi surface are at 300 K, without spin–orbit coupling. The plasma frequency is Drude's, unscreened. All electrons are taken to have one mean free path λ, which isn't calculated. Correlations that make electrons heavier are left out."], "structure": {"cell": {"a": 12.924, "b": 7.48, "c": 9.118, "beta": 134.52}, "sites": [["Mg", "2a", 0, 0, 0], ["Hf", "4h", 0, 0.2599, 0.5], ["Hf", "4i", 0.2599, 0, 0.513], ["Se", "4i", 0.0334, 0, 0.7365], ["Se", "4i", 0.4572, 0, 0.2479], ["Se", "8j", 0.2107, 0.2483, 0.2515]], "relaxed_in": "r²SCAN", "starting_structure": "a calculated one from the Alexandria database"}, "values": {"plasma_frequency_eV": 3.13, "rms_fermi_velocity_1e5_m_per_s": 5.22, "resistivity_times_mean_free_path_1e-16_ohm_m2": 27.0, "lowest_plasma_frequency_eV": 0.8, "highest_plasma_frequency_eV": 3.83, "resistivity_times_mean_free_path_along_best_axis_1e-16_ohm_m2": 17.9, "resistivity_times_mean_free_path_along_worst_axis_1e-16_ohm_m2": 411}, "ground_state": {"method": "r²SCAN", "program": "dft", "energy_above_hull_meV_per_atom": 6, "magnetic_order": "none"}, "notes_on_the_results": {"notes": ["The plasma frequency is 3.83 eV along a, 3.74 along b and 0.80 normal to the ab plane, with a root mean square of 3.13. On their own k-mesh, these sums have 0.33 states per eV and atom at the Fermi level.", "The resistivity times λ is 17.9 × 10⁻¹⁶ Ω m² along a, 19.0 along b and 411 normal to the ab plane, with a harmonic mean of 27.0."]}, "run_times": {"this_property": ["r²SCAN single point with band energies, 5 runs (13 atoms, 144 k-points): from 18 s (bands at 72 k-points) to 70 s (bands at 480 k-points) on 16 vCPUs (AMD EPYC), summing to 3.8 min.", "BoltzTraP2, band interpolation and Boltzmann transport, 3 runs (13 atoms, 4 bands): from 3 s (72 irreducible k-points) to 4 s (480 irreducible k-points) on 4 vCPUs (Intel Xeon), summing to 10 s.", "Together these used 61 vCPU-minutes."]}}